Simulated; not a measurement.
{"molecule": "Al2Cl6", "what": "The cross section and rate for the ionisation of aluminium trichloride dimer by electrons, with its polarisability, in the gas", "formula": "Al2Cl6", "about": "Each species is calculated as one molecule in vacuum, in its lowest form found. Molecules are chosen to fill series, and some have never been made.", "series": ["The ions of the dimer of MCl3, in the gas", "The ions of the dimer of AlX3, in the gas", "The ions of the dimer of AlMe₃₋ₙClₙ, in the gas"], "method": {"structure": "The lowest form found of the neutral, a singlet, from starts that the learned potential OrbMol-v2 proposed. It was relaxed in ωB97X-D3(BJ), in PySCF.", "cross_section": "The binary-encounter-Bethe (BEB) model of Kim and Rudd (Phys. Rev. A 50, 3954), a formula with no fitted constant, on the binding and kinetic energies of Hartree–Fock orbitals from PySCF 2.15.1. Those are in def2-TZVP. The level with the largest share (94%) of the orbital that ωB97X-D3(BJ)'s ion lacks is moved to ωB97M-V's vertical ionisation energy, as is any that lies above that, and the others keep Hartree–Fock's energies, which are often too deep. The rates depend strongly on those levels, so they're rougher than the peak. It's the total over all the ions that a collision gives, but leaves out excitation followed by autoionisation. Orbitals of like energies are listed together. Atoms beyond Ne have that basis uncontracted, and SBKJC core potentials, after Huo and Kim (Chem. Phys. Lett. 319, 576). Ionisation from those cores is left out.", "on_G₀W₀'s_levels": "The same sum, on ωB97X-D3(BJ)'s orbitals in that basis, with their binding energies from PySCF's G₀W₀ (density-fitted, by analytic continuation), and with no level moved. Each estimates a band of the photoelectron spectrum, without spin–orbit coupling, though beyond about 20 eV a real band often breaks up into satellites. Levels that DFT puts deeper than 40 eV only keep DFT's energies, and are marked so. A level's make-up is Löwdin's, in the free atoms' orbitals.", "dipole_and_polarisability": "ωB97M-V without its VV10 term, in PySCF, with all electrons in x2c-TZVPPall and diffuse functions. The polarisability is the electronic part alone, from the dipole in small static fields."}, "checks_against_measurements": ["On 13 measured peak cross sections of main-group molecules (etchants, CO2 and halides of Si, Ga, Ge and Sn), BEB on Hartree–Fock's levels is off by a mean of 1.54 Å² (20.6%), and it misses the limits that were set beforehand (20% in values, 50% in their differences, and 85% of those with the right sign). Its mean signed error is -9.8%, and its largest is 3.71 Å². Its differences between related molecules are 38% off, and 10 of the 11 that are clearly not zero have the right sign. On those 13, BEB on G₀W₀'s levels is off by 22.7%, and misses the limits too. On 7 more (alcohols, oxides of nitrogen and C2H2), which are too few to judge, the two are off by 12.5% and 20.6%, or 16.1% and 19.5% with a rough value for SiMe4.", "The rates, and the cross sections away from the peak, aren't checked.", "On 240 measured photoelectron bands up to 20 eV, of 50 small closed-shell molecules with no metal (matched in order), G₀W₀ is off by a mean of 0.24 eV (1.6%) and at most 1.0 eV, which passes the limit of 3% that was set beforehand. On 58 measured first bands of closed shells, many with heavy atoms, G₀W₀ is off by a mean of 0.15 eV (1.3%) and at most 0.5 eV, which passes the limit of 3% that was set beforehand. Radicals' aren't checked.", "On 16 measured polarisabilities (of hydrides, halides, three metallocenes and OsO4), ωB97M-V is off by a mean of 0.31 Å³ (3.6%), which passes the limit of 6% that was set beforehand, as do its trends. It had no case like this one, so this counts as unchecked."], "vertical_ionisation_energy_eV": {"ωB97M-V": 11.82, "PBE0-D3(BJ)": 11.02, "r²SCAN-D4": 10.58, "B2GP-PLYP-D3(BJ)": 11.55, "CCSD(T)": 12.01}, "Hartree–Fock_orbitals_[binding_eV,kinetic_eV,electrons]": [[12.8, 23.8, 4, "moved to the ionisation energy"], [13.0, 23.3, 6], [13.4, 22.3, 6], [14.0, 24.6, 2], [14.7, 22.6, 4], [14.9, 23.6, 4], [15.7, 20.4, 4], [16.5, 20.7, 2], [18.1, 18.2, 4], [29.8, 14.3, 8], [31.5, 14.9, 2], [32.3, 12.9, 2]], "BEB_cross_section_Å²": {"12 eV": 0.0351, "15 eV": 1.63, "20 eV": 6.97, "30 eV": 14.4, "50 eV": 20.3, "70 eV": 21.5, "100 eV": 20.7, "200 eV": 16.0, "500 eV": 9.16, "1000 eV": 5.49}, "its_peak": {"eV": 72, "Å²": 21.5}, "BEB_rate_coefficient_for_Maxwellian_electrons_m³_per_s": {"kT = 2 eV": {"value": 2.3e-16, "with_the_methods'_highest_and_lowest_ionisation_energies": [2.2e-16, 3.3e-16]}, "kT = 3 eV": {"value": 2.7e-15, "with_the_methods'_highest_and_lowest_ionisation_energies": [2.7e-15, 3.4e-15]}, "kT = 5 eV": {"value": 2.3e-14, "with_the_methods'_highest_and_lowest_ionisation_energies": [2.3e-14, 2.6e-14]}, "kT = 10 eV": {"value": 1.4e-13, "with_the_methods'_highest_and_lowest_ionisation_energies": [1.4e-13, 1.5e-13]}}, "on_G₀W₀'s_levels": {"G₀W₀_levels_[binding_eV,kinetic_eV,electrons,make-up]": [[12.2, 24.2, 6, "99% Cl 3p"], [12.5, 23.2, 6, "97% Cl 3p"], [12.8, 22.0, 4, "93% Cl 3p"], [13.3, 24.8, 2, "98% Cl 3p"], [14.0, 23.2, 8, "94% Cl 3p"], [14.8, 20.2, 4, "84% Cl 3p"], [15.5, 20.6, 2, "82% Cl 3p"], [16.9, 17.9, 4, "74% Cl 3p"], [25.3, 14.4, 8, "84% Cl 3s"], [26.7, 15.0, 2, "86% Cl 3s"], [27.4, 12.8, 2, "76% Cl 3s"]], "BEB_cross_section_Å²": {"15 eV": 2.34, "20 eV": 8.4, "30 eV": 16.5, "50 eV": 22.8, "70 eV": 23.8, "100 eV": 22.7, "200 eV": 17.4, "500 eV": 9.89, "1000 eV": 5.91}, "its_peak": {"eV": 68, "Å²": 23.8}, "BEB_rate_coefficient_for_Maxwellian_electrons_m³_per_s": {"kT = 2 eV": 3e-16, "kT = 3 eV": 3.4e-15, "kT = 5 eV": 2.8e-14, "kT = 10 eV": 1.6e-13}, "agreement": "Its first level, at 12.10 eV, is 2% above ωB97M-V's vertical ionisation energy without its spin–orbit shift. Its peak is 11% above that on Hartree–Fock's levels, and its rate at kT = 3 eV is 25% above theirs."}, "in_ωB97M-V": {"dipole_moment_D": 0.01, "mean_polarisability_Å³": 18.2}, "atoms_in_ωB97X-D3(BJ)_Å": "Al 0.000 0.000 0.000; Cl 2.042 -0.318 -0.160; Cl -1.117 -0.825 1.538; Cl -0.992 -0.429 -1.977; Al -1.440 1.772 -2.140; Cl -3.482 2.086 -1.978; Cl -0.327 2.597 -3.682; Cl -0.441 2.203 -0.167", "run_times": ["ωB97X-D3(BJ) relaxations of a neutral species, with its vibrations, and its single points in four functionals and with spin–orbit coupling, and its ions at that structure, its Hartree–Fock orbitals and its dipole in small fields, in PySCF (8 atoms): 941 s on 8 vCPUs (AMD EPYC).", "ωB97X-D3(BJ) single points of a neutral and its cation, with the neutral's Hartree–Fock orbitals and G0W0 levels, in PySCF (8 atoms): 189 s on 8 vCPUs (Intel Xeon)."]}